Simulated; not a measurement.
{"formula": "Mg3InGa4", "space_group": "Pmma", "property": "relaxed structure and formation energy", "method": {"name": "r²SCAN", "program": "dft", "known_error": "On alloys and other crystals with few anions or none in our tests, it missed measured formation enthalpies by 0.05 eV per atom and volumes by 1.5% on average. Its competing phases and elements may have used any of our builds. Put on one zero, their energies agreed within 0.13 meV per atom in nine of ten, but about one magnetic run in fifty ended in another state."}, "notes": ["A learned potential took the relaxation's first steps, and DFT finished it. No distortion of lower symmetry was looked for, except any that an order of spins or orbitals brings, so the crystal may be unstable against one.", "The hull is built from a list of measured and predicted phases of these elements, in the same method. Most of those were relaxed by a learned potential and then loosely by DFT, which in a few left the potential's cell as it was.", "The states at the Fermi level are averaged over about 0.1 eV.", "A label such as Mg1 counts that element's sites, in the structure's order.", "The formation energy is relative to hcp Mg, tetragonal In and α-Ga.", "Our list of phases has no other structure of this formula, so none was compared."], "values": {"formation_energy_eV_per_atom": -0.051, "energy_above_hull_meV_per_atom": 103, "cohesive_energy_eV_per_atom": 2.41, "band_gap_eV": 0.0, "states_at_fermi_level_per_eV_per_atom": 0.38, "unenhanced_sommerfeld_coefficient_mJ_per_K2_per_mol_of_atoms": 0.88, "density_g_per_cm3": 4.98, "volume_Å3_per_atom": 19.44, "magnetic_order": "none", "dimensions_of_bonding": 3, "is_polar": false, "nearest_neighbours_Å": {"Mg–Ga": 2.91, "Ga–Ga": 2.92, "In–Ga": 3.03}, "neighbours": {"Mg1": "8 Ga (4 at 2.95 and 4 at 2.97 Å), 2 In at 3.08 Å and 2 Mg at 3.10 Å [cuboctahedron]", "Mg2": "8 Ga (2 at 2.91, 4 at 2.94 and 2 at 3.02 Å) and 4 Mg (2 at 3.08 and 2 at 3.10 Å) [anticuboctahedron]", "Mg3": "8 Ga (2 at 2.96, 4 at 3.02 and 2 at 3.09 Å), 2 Mg at 3.08 Å and 2 In at 3.10 Å [anticuboctahedron]", "In": "8 Ga at 3.03 Å and 4 Mg (2 at 3.08 and 2 at 3.10 Å) [cuboctahedron]", "Ga1": "4 Ga (1 at 2.92, 2 at 3.06 and 1 at 3.23 Å), 6 Mg (2 at 2.94, 2 at 2.95 and 2 at 3.02 Å) and 2 In at 3.03 Å [cuboctahedron]", "Ga2": "6 Mg at 2.91 to 3.09 Å, 4 Ga (1 at 2.96, 2 at 3.06 and 1 at 3.20 Å) and 2 In at 3.03 Å [anticuboctahedron]"}, "lowest_mixture_of_other_formulas": [{"formula": "MgGa2", "space_group": "P6_3/mmc", "share_of_atoms": 0.375, "formation_energy_eV_per_atom": -0.149, "structure_is_from": "the Materials Project"}, {"formula": "MgInGa", "space_group": "F-43m", "share_of_atoms": 0.375, "formation_energy_eV_per_atom": -0.144, "structure_is_from": "Alexandria"}, {"formula": "MgGa", "space_group": "Cmcm", "share_of_atoms": 0.25, "formation_energy_eV_per_atom": -0.173, "structure_is_by_analogy": true}], "energy_above_that_mixture_meV_per_atom": 103}, "structure": {"cell": {"a": 9.845, "b": 6.156, "c": 5.133}, "sites": [["Mg", "2a", 0, 0, 0], ["Mg", "2e", 0.25, 0, 0.3663], ["Mg", "2f", 0.25, 0.5, 0.3688], ["In", "2b", 0, 0.5, 0], ["Ga", "4h", 0, 0.2375, 0.5], ["Ga", "4k", 0.25, 0.2401, 0.8535]], "relaxed_in": "r²SCAN", "before_relaxation": {"source": "a calculated one from the Alexandria database", "space_group": "Pmma", "cell": {"a": 9.47, "b": 6.576, "c": 5.23}, "sites": [["Mg", "2a", 0, 0, 0], ["Mg", "2e", 0.25, 0, 0.371], ["Mg", "2f", 0.25, 0.5, 0.3811], ["In", "2b", 0, 0.5, 0], ["Ga", "4h", 0, 0.2382, 0.5], ["Ga", "4k", 0.25, 0.242, 0.8551]]}}, "notes_on_the_results": {"notes": ["No moments survive from a start with parallel spins."]}, "run_times": {"relaxation_and_ground_state": ["The learned potential PET-MAD, first guess at the structure, which DFT may not use (16 atoms): 22 s on 4 vCPUs (AMD EPYC).", "r²SCAN single point, 2 runs (16 atoms): 13 s (108 k-points, light settings) and 41 s (36 k-points, spin-polarised) on 4 vCPUs (Intel Xeon).", "r²SCAN single point, 2 runs (16 atoms): 10 s (288 k-points) and 12 s (108 k-points, spin-polarised, light settings) on 16 vCPUs (Intel Xeon).", "r²SCAN relaxation, 2 runs (16 atoms): 6 s (120 k-points, 4 steps) and 36 s (288 k-points, 5 steps) on 16 vCPUs.", "r²SCAN single point with band energies (16 atoms, 144 k-points, bands at 143 k-points): 16 s on 16 vCPUs (Intel Xeon).", "Together these used 26 vCPU-minutes."]}}